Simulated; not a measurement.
{"step": "CH2CHCCH* → CHCHCCH* + H*", "face": "Ir(211)", "about": "Part of a network of reactions for the thermal atomic layer deposition of Ir on itself. The slab was cut from the crystal at rev-vdW-DF2's lattice (a = 3.859 Å), and is 8.5 Å thick, with its lowest 50% of atoms held. It has (111) terraces three atoms wide, between (100) steps. In rev-vdW-DF2's tests of this slab with Cl, CO and an adatom, a finer k-mesh than the energies' moved an energy of adsorption by up to 0.008 eV (0.4%), a wider cell (where the site was the same) by 0.009 eV (0.5%), and more held layers by 0.02 eV (1.2%), where the percentages are of those energies' mean size.", "method": "Plane-wave PAW DFT in our DFT code. rev-vdW-DF2 made the structures and vibrations, from starts that learned potentials proposed, and r²SCAN+rVV10, optB88-vdW and RPBE are single points on those structures. optB88-vdW is close kin to rev-vdW-DF2, so their agreement shows little, and RPBE has no dispersion, so it binds large fragments too weakly. A star marks what is adsorbed. Each fragment is alone in its cell on a clean face, where a film that grows is crowded and rough. Energies are electronic, with no zero-point energy unless they say so. The slab is Ir72, with its lowest 36 atoms held, in a cell of 1.09 nm² by 25 Å, with a dipole correction. Its k-mesh is 2×2 shifted for structures and 3×3 shifted for energies, which are extrapolated from a Gaussian smearing of 0.2 eV. Each energy had a search for lower electronic states. rev-vdW-DF2's also tested for a magnet, and the other methods have spin only where it found one. Wavenumbers are with the slab held still, so by the reduced mass the stretch of a bond to one of its atoms is too low, by up to about half where that atom is much the lighter. Reactants and products are each at their lowest found, and apart, from runs that aren't among those timed here. Free molecules and solids were relaxed in rev-vdW-DF2 too, in cells and meshes of their own, and each method has one cutoff for them and the slab. Atoms count as bonded within 1.22 times the sum of their covalent radii plus 0.1 Å, and hollows of different stacking aren't told apart.", "search": "The learned potential PET-MAD began 18 scans and 40 guesses with the bonds half made, and refined the lowest, which it also tried at 24 other places. Another learned potential climbed from 32 copies of the lowest tops. DFT tried 3 of the lowest paths, and a lower one may exist. Moves between sites and conformers are taken to be faster than the step. One calculator jumped between all these structures, which is the likely cause of any warning on its trajectory's energy.", "known_errors": ["Against 15 barriers of small molecules on Ru, Rh, Ir and NiAl, derived from measurements (three are those of functionals that match molecular beams, one of them RPBE), the mean absolute error was 0.41 eV (46% of the mean size) in rev-vdW-DF2, 0.50 (55%) in r²SCAN+rVV10, 0.35 (39%) in optB88-vdW and 0.16 (18%) in RPBE. On average rev-vdW-DF2 put the 7 from the gas 0.56 eV (77%) too low, the 5 splittings on the surface 0.29 eV (31%) too low and the 3 recombinations 0.28 eV (22%) too high. In rev-vdW-DF2, 29 differences between them of over 0.2 eV (0.87 on average) were 58% off, and 86% had the right sign. So rev-vdW-DF2 missed our pass mark (0.2 eV and 25%, with differences under 50% off and 85% right in sign). RPBE met it. Trends between faces are barely tested. No measured case had a halogen, a precursor or a large ligand, or was on Mo or a silicide.", "A random 162 steps were searched again on PET-MAD alone, about three times as hard and from another seed. In rev-vdW-DF2 its top was over 0.1 eV lower (about 14% of a typical barrier) in 24, and that much higher in 11. Only 10 of the lower ones were converged saddles that lead to the products, and those were at most 0.5 eV lower.", "As a test of the program alone, VASP made r²SCAN+rVV10 single points on the same structures for 1099 steps of smaller fragments without spin. Its barriers differed from our DFT code's by a mean 0.004 eV (0.6% of their mean size), and by at most 0.03."], "outcome": "The top is a saddle that was converged on DFT's forces, with a negative curvature along its mode. DFT relaxations from its two sides gave the structures before and after it. Those could stop at 0.05 eV/Å, so either may be a shelf and no true minimum.", "top_above_the_reactants_eV": {"rev-vdW-DF2": 0.67, "r²SCAN+rVV10": 0.63, "optB88-vdW": 0.74, "RPBE": 0.67, "range": "0.11 eV, 16% of their mean size (0.11 eV without RPBE)"}, "top_above_the_free_molecule_eV": {"rev-vdW-DF2": -3.58, "r²SCAN+rVV10": -4.18, "optB88-vdW": -3.22, "RPBE": -2.18, "range": "2.00 eV, 61% of their mean size (0.96 eV without RPBE)", "signs": "agree"}, "reaction_energy_eV": {"rev-vdW-DF2": -0.2, "r²SCAN+rVV10": -0.32, "optB88-vdW": -0.12, "RPBE": -0.05, "range": "0.27 eV, 157% of their mean size (0.20 eV without RPBE)", "signs": "agree"}, "rates": {"about": "By transition-state theory, at kT/h over the highest in free energy of the top and the two sides, with no tunnelling, diffusion or count of equivalent paths. Where two fragments meet, a constant is per site, and is to be multiplied by both coverages. The adsorbate's atoms vibrate harmonically on a rigid slab, with imaginary modes and those under 50 cm⁻¹ raised to that, which understates the entropy of what is loosely bound.", "°C": [200, 300, 400], "forward": {"rev-vdW-DF2_zero_point_change_to_the_top_eV": -0.13, "rev-vdW-DF2_prefactor_over_the_top_at_300_°C_per_s": "8.1e+12", "log10_rate_constant_per_s": {"rev-vdW-DF2": [7.1, 8.2, 8.9], "r²SCAN+rVV10": [7.5, 8.5, 9.2], "optB88-vdW": [6.4, 7.6, 8.4], "RPBE": [7.1, 8.2, 8.9], "range": [1.1, 0.9, 0.8], "range_without_RPBE": [1.1, 0.9, 0.8]}}, "backward": {"rev-vdW-DF2_zero_point_change_to_the_top_eV": -0.01, "rev-vdW-DF2_prefactor_over_the_top_at_300_°C_per_s": "1.1e+13", "log10_rate_constant_per_s": {"rev-vdW-DF2": [3.7, 5.4, 6.6], "r²SCAN+rVV10": [2.9, 4.8, 6.0], "optB88-vdW": [4.0, 5.6, 6.7], "RPBE": [5.4, 6.8, 7.8], "range": [2.5, 2.0, 1.8], "range_without_RPBE": [1.1, 0.8, 0.7]}}, "from_the_gas": {"about": "Of an ideal gas that is trapped at every collision, and then either leaves or takes this step, on 15 sites a nm².", "collisions_per_site_and_s_at_10_Pa": [11000.0, 10000.0, 9400.0], "log10_chance_per_collision": {"rev-vdW-DF2": [0.0, 0.0, 0.0], "r²SCAN+rVV10": [0.0, 0.0, 0.0], "optB88-vdW": [0.0, 0.0, 0.0], "RPBE": [0.0, 0.0, 0.0], "range": [0.0, 0.0, 0.0], "range_without_RPBE": [0.0, 0.0, 0.0]}}}, "in_rev-vdW-DF2": {"apart": {"CH2CHCCH*": "C to 2 Ir (×2); C to 1 Ir (×2)", "CHCHCCH*": "C to 2 Ir (×3); C to 1 Ir", "H*": "H to 2 Ir"}, "along_the_path": {"before": {"eV_against_the_top_on_the_structures_mesh": -0.67, "parting_C6–H7_Å": 1.1, "bonded": "C to 2 Ir (×2); C to 1 Ir (×2)"}, "top": {"eV_against_the_top_on_the_structures_mesh": 0.0, "parting_C6–H7_Å": 1.5, "bonded": "C to 2 Ir (×3); C to 1 Ir; H to 1 Ir"}, "after": {"eV_against_the_top_on_the_structures_mesh": -0.74, "parting_C6–H7_Å": 2.72, "bonded": "C to 2 Ir (×3); C to 1 Ir; H to 2 Ir"}}, "at_the_top": {"bonds_to_the_slab_Å": {"C1–Ir(s)": [2.07, 2.12], "C3–Ir(s)": [2.04, 2.14], "C4–Ir(s)": [2.19], "C6–Ir(s)": [2.09, 2.21], "H7–Ir(s)": [1.68]}, "own_bonds_Å": {"C1–H2": 1.1, "C1–C3": 1.48, "C3–C4": 1.45, "C4–H5": 1.1, "C4–C6": 1.44, "C6–H8": 1.1}, "bader_charge_e": -0.49, "bader_charges_e": {"C1": -0.23, "H2": 0.06, "C3": -0.2, "C4": -0.06, "H5": 0.06, "C6": -0.23, "H7": 0.03, "H8": 0.07}, "work_function_eV": {"clean": 5.53, "with_it": 4.82}, "d_band_centre_of_the_bonded_atoms_when_clean_eV": -2.03, "largest_move_of_a_slab_atom_Å": 0.2, "wavenumbers_cm-1": "824i 198 268 349 404 442 467 489 532 618 648 778 858 923 1003 1064 1121 1194 1216 1339 1850 2977 3000 3015", "structure_Å": "C1 0.00 0.00 0.67; H2 -0.11 0.66 1.55; C3 1.10 -0.98 0.63; C4 1.34 -1.88 1.74; H5 0.85 -1.63 2.68; C6 1.82 -3.23 1.63; H7 3.27 -3.48 1.31; H8 1.65 -3.82 2.55; Ir(s) -0.24 0.78 -1.24; Ir(s) -1.72 -1.05 0.01; Ir(s) 1.89 -0.97 -1.25; Ir(s) 0.25 -2.88 0.12; Ir(s) 2.60 -4.43 0.10"}}, "notes": ["No barrier was sought between the gas and its adsorbed state."], "run_times": ["a search for a fragment's poses with the learned potential PET-MAD (80 atoms): 605 s on 16 vCPUs (AMD EPYC).", "a search for a step's saddles with the learned potential PET-MAD (80 atoms): 503 s on 16 vCPUs (AMD EPYC).", "rev-vdW-DF2 search for a saddle and its ends in our DFT code, with the learned potential PET-MAD choosing the steps (80 atoms): 1,192 s on 16 vCPUs (AMD EPYC).", "rev-vdW-DF2 relaxation of a slab in our DFT code (72 atoms): 37 s on 16 vCPUs (AMD EPYC).", "rev-vdW-DF2 single point on a slab in our DFT code, with a search for lower electronic states, 3 runs (72 to 80 atoms): 23 to 332 s each on 16 vCPUs (AMD EPYC).", "r²SCAN+rVV10 single point on a slab in our DFT code, with a search for lower electronic states, 2 runs (72 to 80 atoms): 120 to 181 s each on 16 vCPUs (AMD EPYC).", "optB88-vdW single point on a slab in our DFT code, with a search for lower electronic states, 2 runs (72 to 80 atoms): 48 to 198 s each on 16 vCPUs (AMD EPYC, Intel Xeon).", "RPBE single point on a slab in our DFT code, with a search for lower electronic states, 2 runs (72 to 80 atoms): 37 to 55 s each on 16 vCPUs (AMD EPYC).", "searches for saddles and their ends with a learned potential, and not DFT (80 atoms): 16 s on one shared H100.", "rev-vdW-DF2 force constants of an adsorbate by finite differences in our DFT code, 2 runs (80 atoms): 502 to 874 s each on 16 vCPUs (Intel Xeon)."]}